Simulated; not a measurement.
{"formula": "Ag5Zn7", "space_group": "C2/m", "property": "Bader charges", "method": {"name": "r²SCAN, with Bader's analysis of the density", "program": "our DFT code", "known_error": "In our tests on over 100 crystals, our DFT code's and VASP's mean charges of an element differed by 0.01 e in the median, and by about 0.3 e at most, in perchlorates, where our DFT code's match a calculation with all the electrons."}, "notes": ["Sites are numbered by element in the order of the structure's list, and are given only where an element's atoms differ by 0.05 e or more.", "A Bader charge is not an oxidation state: in a salt it's usually smaller, and in an alloy it also counts how the atoms share the space.", "Our own script averages the atoms' charges, and gives any maximum of the density on a bond between two like atoms of a non-metal or metalloid to those atoms.", "Electrons between the atoms, as in an electride, count as an atom's unless the density has a maximum there."], "values": {"mean_charges_e": {"Ag": -0.25, "Zn": 0.18}, "charges_of_unlike_sites_e": {"Ag1": -0.32, "Ag2": -0.21, "Ag3": -0.26, "Zn1": 0.2, "Zn2": 0.12, "Zn3": 0.17, "Zn4": 0.23}, "mean_basin_volumes_Å3": {"Ag": 17.5, "Zn": 13.9}}, "structure": {"cell": {"a": 14.259, "b": 2.879, "c": 10.226, "beta": 118.32}, "sites": [["Ag", "2a", 0, 0, 0], ["Ag", "4i", 0.1599, 0, 0.4909], ["Ag", "4i", 0.2992, 0, 0.2425], ["Zn", "2d", 0, 0.5, 0.5], ["Zn", "4i", 0.033, 0, 0.7519], ["Zn", "4i", 0.3352, 0, 0.004], ["Zn", "4i", 0.3642, 0, 0.7499]], "relaxed_in": "r²SCAN", "starting_structure": "a calculated one from the Alexandria database"}, "ground_state": {"method": "r²SCAN", "program": "our DFT code", "energy_above_hull_meV_per_atom": 29, "magnetic_order": "none"}, "run_times": {"this_property": ["Our DFT code, r²SCAN single point with Bader charges (12 atoms, 480 k-points): 22 s on 16 vCPUs (AMD EPYC)."]}}